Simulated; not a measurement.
{"formula": "La2CuAu", "space_group": "Pmn2_1", "property": "optical response and colour of a metal", "method": {"name": "r²SCAN", "program": "dft", "known_error": "In our tests on 21 metals, its reflectance near 633 nm missed the measured one by 4 percentage points in the median, but by 19 to 28 in copper, TiN and AuAl₂, and in an earlier test by 38 in VN."}, "notes": ["The spectrum is that of independent particles, without local fields or spin–orbit coupling. The free electrons' damping isn't calculated, but taken as 0.1 eV. The transitions between bands are smeared by 0.1 eV, and their lifetimes, which would smooth peaks and dips, are left out.", "A reflectance is a flat surface's at normal incidence, and the colour is that of its mirror reflection in daylight. They and ε are means over polarisations. The film is free-standing and has that mean ε, and the sunlight is AM1.5G. The sphere is far smaller than the wavelength, and a value for a range is a mean over photon energy.", "r²SCAN puts the filled d bands of Cu and Au too high, so any transitions from them begin too low, in a true metal by some tenths of an eV. r²SCAN misplaces the f levels of La, so the transitions from or to them are unreliable.", "The lowest plasmon is taken as the first energy at which ε₁ rises through zero with an ε₂ under 2, or under 5 if that zero is sharp. The strongest peak of energy loss can lie far higher."], "caution": "The crystal's structure or ground state is in some doubt; see the notes after the results.", "structure": {"cell": {"a": 4.754, "b": 7.66, "c": 5.803}, "sites": [["La", "2a", 0, 0.0671, 0], ["La", "2a", 0, 0.5665, 0.2447], ["Cu", "2a", 0, 0.2139, 0.4989], ["Au", "2a", 0, 0.7132, 0.7463]], "relaxed_in": "r²SCAN", "starting_structure": "a calculated one from the Open Quantum Materials Database"}, "values": {"unscreened_plasma_energy_of_free_electrons_eV": 2.5, "least_unscreened_plasma_energy_over_polarisations_eV": 2.21, "polarisation_of_plasmon_and_onset": "along b", "lowest_plasmon_eV": 4.49, "interband_onset_eV": null, "width_of_clear_window_above_plasmon_eV": 0.0, "reflectance_percent": {"450 nm": 46, "550 nm": 56, "633 nm": 63, "650 nm": 63}, "permittivity_at_633_nm": {"ε1": -8.6, "ε2": 13}, "interband_ε2": {"0.5 eV": 72, "0.75 eV": 61, "1 eV": 48, "1.25 eV": 38, "1.5 eV": 25, "2 eV": 13, "3 eV": 6.9, "5 eV": 5.3}, "plasmonic_quality_−ε1/ε2_at_633_nm": 0.64, "colour_CIELAB": {"L*": 80, "a*": 2, "b*": 11, "C*": 11}, "sunlight_absorbed_by_an_opaque_piece_percent": 38, "daylight_through_a_10_nm_film_percent": 37, "width_of_hyperbolic_range_eV": 0.0, "absorption_of_a_small_sphere_in_water_um2_per_um3": {"400 to 700 nm": 26, "700 to 1350 nm": 4.7}, "mean_interband_ε2_from_800_to_2500_nm": 48}, "ground_state": {"method": "r²SCAN", "program": "dft", "energy_above_hull_meV_per_atom": 12, "magnetic_order": "none"}, "notes_on_the_results": {"notes": ["The free electrons' plasma energy is 2.50 eV (2.2 along a, 2.6 along b and 2.6 along c). The plasmon is given for light polarised along b, where the crystal conducts best. That polarisation's ε₁ first rises through zero at 0.51 eV, but with an ε₂ of 63 that is too damped to count as a plasmon. The lowest zero that is sharp, or has little loss, is the plasmon at 4.49 eV. By axis, the lowest plasmons are: none under 8 eV (a zero at 2.84 eV is too damped) along a, 4.49 eV (a zero at 0.51 eV is too damped) along b and none under 8 eV (a zero at 0.56 eV is too damped) along c.", "Up to 8 eV, the mean ε₂ of the transitions between bands has local peaks of 9.8 at 3.6 eV and 5.9 at 5.2 eV. For light polarised along b, the ε₂ of the transitions between bands is already over 1 at 0.3 eV, the lowest energy that is looked at, so no onset is given. It is over 1 at the plasmon, so no clear window, in which it would stay under 1, opens there.", "At 633 nm, by axis, ε is −4.2 + 13i along a, −12 + 12i along b and −9.1 + 16i along c. Depending on the polarisation, it reflects 54% along a, 71% along b and 64% along c, a contrast of 17 points.", "Between 0.5 and 5 eV, a small sphere of it in water absorbs with its most prominent peak at 4.48 eV, where its cross-section for each volume is 92 μm² per μm³ and ε is −1.9 + 3.6i for the polarisation that absorbs most. The sphere's plasmon needs ε₁ near −3.5 and a small ε₂.", "From 2.84 eV to 3.90 eV, ε₁ is negative for one polarisation and positive for another, and that is the widest of several such stretches. But to count as hyperbolic it has to be larger in size than ε₂ in both, and no such range is 0.05 eV wide. Within that stretch it comes nearest at 3.10 eV, where ε is 3.2 + 6.4i along a, −0.08 + 6.6i along b and −3.8 + 7.2i along c.", "The remaining notes are on the crystal's structure and ground state.", "Learned potentials relaxed some other structures of this formula and put them higher, and DFT didn't calculate them, so one may still be lower."]}, "run_times": {"this_property": ["r²SCAN single point with independent-particle optics (8 atoms, 280 k-points, 140-point k-mesh for the optics, 169 bands, k·p interpolation between the k-points): 2.3 min on 4 vCPUs (AMD EPYC)."]}}